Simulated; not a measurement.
{"formula": "Mg5O4(OH)2", "space_group": "P-3m1", "property": "band gap", "method": {"name": "HSE06, without phonons or spin–orbit coupling, but for the values that name the coupling", "program": "dft"}, "values": {"band_gap_eV": 6.01, "gap_type": "direct", "valence_top_at": "Γ", "conduction_bottom_at": "Γ", "least_direct_gap_eV": 6.01, "band_gap_with_spin_orbit_eV": 6.0}, "structure": {"cell": {"a": 3.002, "c": 14.545}, "sites": [["Mg", "1a", 0, 0, 0], ["Mg", "2d", "1/3", "2/3", 0.1659], ["Mg", "2d", "1/3", "2/3", 0.6676], ["O", "2c", 0, 0, 0.2489], ["O", "2d", "1/3", "2/3", 0.4054], ["O", "2d", "1/3", "2/3", 0.9171], ["H", "2d", "1/3", "2/3", 0.4713]], "relaxed_in": "r²SCAN+rVV10", "starting_structure": "a calculated one from the Materials Project"}, "ground_state": {"method": "r²SCAN+rVV10", "program": "dft", "energy_above_hull_meV_per_atom": 17, "band_gap_eV": 4.94, "magnetic_order": "none"}, "notes_on_the_results": {"notes": ["The gap with spin–orbit coupling is HSE06's, less the 0.01 eV that the coupling takes from the gap in r²SCAN on this structure."], "on_the_method": {"known_error": "In our tests on 19 crystals other than halides to which it gave over 6 eV, HSE06 missed the measured gap, mostly an edge of absorption, by 0.65 eV on average, and was usually too narrow."}}, "run_times": {"this_property": ["HSE06 single point (13 atoms, 72 k-points): 11 s on 16 vCPUs (Intel Xeon).", "r²SCAN single point, 2 runs (13 atoms): 5 s (128 k-points) and 8 s (432 k-points) on 4 vCPUs.", "r²SCAN single point with band energies, 2 runs (13 atoms, 128 k-points): 10 s (bands at 79 k-points) and 12 s (bands at 3 k-points) on 4 vCPUs.", "r²SCAN+SOC single point with band energies (13 atoms, 128 k-points, with a search for the band edges over many further k-points): 5 s on 16 vCPUs (AMD EPYC).", "Together these used 6.6 vCPU-minutes.", "Of these, the runs added for a study of the band edges with spin–orbit coupling (methods run: r²SCAN, r²SCAN+SOC) used 3.7 vCPU-minutes.", "A calculation may also rest on runs that weren't added for it."]}}